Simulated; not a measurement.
{"formula": "AlPO4", "space_group": "P3_121", "property": "point defect", "of": {"defect": "N on O's site", "site": ["O", "6c", 0.1557, 0.7413, 0.7833]}, "method": {"name": "r²SCAN supercell at one k-point, searched from several starting structures in PBEsol, relaxed in VASP, given its energies by single points in our DFT code, corrected for its size, and set against HSE06's band edges", "program": "VASP 6.6.1 for the supercells' structures, with our DFT code for their energies, our DFT code for the band edges and the permittivity, and pydefect 0.10.1 for the correction", "known_error": "Twenty-four acceptors' levels were 0.26 eV from measured ones on average, and mostly too deep; formation energies were 0.5 eV off for Schottky and Frenkel pairs, nearly all in halides, and a like calculation of neutral oxygen vacancies was 0.8 eV off. All those tests but the oxygen vacancies' had VASP's energies for the supercells, and not our DFT code's. The cells weren't relaxed again in our DFT code, which would usually change the energies only slightly. A capture's relaxation and emission peak are more sensitive to that."}, "notes": ["Each charge's spin was chosen at a k-point that splits degenerate levels, and in PBEsol unless another came close there, so a higher one may be the true one. Only the nearest neighbours are listed, so longer bonds may be left out. HSE06 often makes so wide a gap too narrow, by a few tenths of an eV or, in the widest, by over 2 eV, so levels may lie further from one edge or both than is given, and one just inside the true gap may be missed. The edges' error also passes into the formation energies of charged states, and of those with a shallow or localised carrier.", "The remaining notes are on the crystal's structure and ground state.", "The gap in r²SCAN is typically 20 to 30% too narrow, by our tests."], "structure": {"cell": {"a": 4.952, "c": 10.972}, "sites": [["Al", "3a", 0.4658, 0, "1/3"], ["P", "3b", 0.4659, 0, "5/6"], ["O", "6c", 0.1229, 0.7069, 0.2694], ["O", "6c", 0.1557, 0.7413, 0.7833]], "relaxed_in": "r²SCAN", "starting_structure": "a measured one from the Crystallography Open Database"}, "values": {"host_band_gap_eV": 7.71, "stable_charges": [1, 0, -1], "transition_levels": [{"charges": "+1/0", "above_valence_band_eV": 1.43, "below_conduction_band_eV": 6.29}, {"charges": "0/-1", "above_valence_band_eV": 3.68, "below_conduction_band_eV": 4.03}], "formation_energy_with_fermi_level_at_valence_band_top_eV": {"+1": null, "0": 2.7, "-1": 6.38}, "formation_energy_with_fermi_level_in_mid_gap_eV": 2.52, "growth_for_these_energies": {"favours_the_defect": "most", "chemical_potentials_from_elements_at_0_K_eV": {"N": -1.03, "O": -3.56}, "in_equilibrium_with": ["N₂ gas at 1000 K and 1 bar", "elemental P", "solid Al₂O₃ from the Materials Project"]}, "unpaired_electrons": {"+1": null, "0": 1, "-1": 0}, "capture_of_a_carrier": {"charge_before": 0, "captures": "electron", "zero_phonon_line_eV": 4.03, "relaxation_energy_eV": null, "mean_phonon_energy_meV": null, "huang_rhys_factor": null, "classical_barrier_to_nonradiative_capture_eV": null, "emission_peak_if_radiative_eV": null, "emission_width_at_300_K_eV": null}}, "ground_state": {"method": "r²SCAN", "program": "our DFT code", "energy_above_hull_meV_per_atom": 0, "magnetic_order": "none"}, "notes_on_the_results": {"notes": ["Charges from +1 to −1 were calculated, in a supercell of 72 atoms whose images lie 9.9 Å apart. There, at one mean-value k-point, away from Γ, VASP relaxed eleven defect structures with PBEsol, and then, with r²SCAN, the best at each charge that the defect held. A relaxation stops, often at its first step in the second functional, once it is predicted to gain under 4 meV more in the first or 8 meV in the second, and that gain is counted. One that runs out of steps may have up to 50 meV left. The size correction (after Kumagai and Oba) uses a static permittivity of 4.5. Of two sites it is on the one that is lowest at a charge of −1, by 0.06 eV in PBEsol. Its other charges were started only there, and on another site its levels may differ.", "Aligned by the mean electrostatic potential, HSE06's valence-band top lies 0.88 eV below r²SCAN's, and its conduction-band bottom 0.31 eV above r²SCAN's, whose gap is 6.53 eV with the supercell's settings. Unless it is said below, a deep level stays put while those edges move, so its depth changes by that edge's shift.", "The formation energies and levels are from single points in our DFT code with r²SCAN, at the same k-point, on the structures that VASP relaxed: the perfect cell's and the defect's at charges of +1, 0 and −1. The elements' energies are our DFT code's too, as the chemical potentials are. The structures, the spins, the orbitals that decide which states count and the relaxation that follows a capture are VASP's. So are r²SCAN's own gap and band edges above, and the energy by which the perfect crystal traps a carrier, which therefore compares only roughly with the energies here.", "At a charge of −1, it has 1 P at 1.53 Å and 1 Al at 1.75 Å, where O had 1 P at 1.53 Å and 1 Al at 1.74 Å, and lies 0.3 Å off the site. At a charge of 0, with one unpaired electron and 79% of the atoms' spin on one N, it has 1 P at 1.61 Å and 1 Al at 1.83 Å, where O had 1 P at 1.53 Å and 1 Al at 1.74 Å. At a charge of +1, with two unpaired electrons and 76% of the atoms' spin on one N, it has 1 P at 1.68 Å and 1 Al at 1.94 Å, where O had 1 P at 1.53 Å and 1 Al at 1.74 Å.", "At a charge of 0 the defect can capture an electron from the conduction-band bottom, which frees 4.03 eV. The energy that the atoms then give to phonons is too sensitive to the small forces that were left on the initial structure, so it isn't given, and nor is what follows from it. Any error in HSE06's gap passes into these energies. The electron is taken from its band's edge, though by this method it first traps itself in this crystal, by 0.22 eV, which would lower the zero-phonon line by as much.", "N₂ and O₂ are taken as no richer than at 1000 K and 1 bar, and all else is at 0 K. With the Fermi level less than 1.33 eV below the conduction-band bottom its energy is below zero, so it would form until it had pushed the Fermi level back.", "With two or more holes, this defect may have a lower structure than the search found, since the atoms around it can then bond or move in more ways than were tried. So the values that this is likeliest to change aren't given, and the others are for the structures that were found."]}, "run_times": {"this_property": ["Our DFT code, r²SCAN single point (18 atoms, 75 k-points): 11 s on 4 vCPUs (AMD EPYC).", "Our DFT code, HSE06 single point with band energies (18 atoms, 36 k-points, bands at 1 k-point): 36 s on 16 vCPUs (AMD EPYC).", "Our DFT code, r²SCAN single point with band energies (18 atoms, 108 k-points, bands at 4 k-points): 8 s on 4 vCPUs (AMD EPYC).", "Our DFT code, r²SCAN DFPT Γ-point phonons, permittivity and Born charges with their ground state (18 atoms, 75 k-points, further k-points of its own for the field's response): 34 s on 16 vCPUs (AMD EPYC).", "pydefect, finite-size charge corrections, 12 runs: 2 s each on 4 vCPUs (AMD EPYC), summing to 24 s.", "Our DFT code, r²SCAN single point, 4 runs (72 atoms, 1 k-point): from 17 s to 41 s (spin-polarised) on 4 vCPUs (Intel Xeon), summing to 1.9 min.", "Its runs, timed or not, include those on the perfect crystal, and any on an element, but not those behind its hull of competing phases."]}}